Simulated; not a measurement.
{"formula": "Cr2PdC", "space_group": "R3m", "property": "electric field gradients and quadrupole couplings", "method": {"name": "r²SCAN", "program": "our DFT code", "known_error": "In our tests on 74 crystals, none a known magnet or with a U, 83 quadrupole couplings lay typically 10% from the measured ones, but small ones can be far off, and in four salts with nearly degenerate d orbitals Fe's Mössbauer splittings were mostly 1.6 to 3 times too large."}, "notes": ["The gradients are for atoms at rest. Vzz is the tensor's principal value of largest size. A coupling is the size of eQVzz/h, for the isotope's tabulated quadrupole moment Q (Stone, IAEA, INDC(NDS)-0833, 2021). A site's number counts its element's sites in the structure's order.", "The gradient at Pd is what is left of large parts that cancel. In our repeats of gradients over 0.3 × 10²¹ V/m² that passed our other checks, our DFT code's and VASP's sizes differed by over a quarter at 3 of 36 sites of Pd and 12 of 55 of Pt.", "The gradients are those of the magnetic state, whose order, uneven filling of the orbitals or slight distortion can give a site a gradient or an asymmetry that the structure's symmetry forbids. Where it makes a site's atoms differ, the largest is given. An NQR line leaves out the hyperfine field of that order, which would split it.", "The remaining notes are on the crystal's structure and ground state.", "r²SCAN puts the magnetic metals Cr, Fe and Co too low in energy beside many of their compounds, so one that has been made can seem unstable, most of all where that element is among its competing phases.", "r²SCAN can give a metal moments that are too large, or that the real one lacks, and can choose the wrong order."], "caution": "Some of these results are doubtful; see the notes after them.", "values": {"sites": {"Cr1": {"Vzz_1e21_V_per_m2": 0.46, "asymmetry": 0.0, "Vzz_axis": "along c", "isotope": "53Cr", "quadrupole_coupling_size_MHz": 1.67, "highest_NQR_line_MHz": 0.835}, "Cr2": {"Vzz_1e21_V_per_m2": 0.01}, "Pd": {"Vzz_1e21_V_per_m2": 9.51, "asymmetry": 0.0, "isotope": "105Pd", "quadrupole_coupling_size_MHz": 152, "highest_NQR_line_MHz": 45.5}, "C": {"Vzz_1e21_V_per_m2": 0.02}}}, "structure": {"cell": {"a": 2.952, "c": 19.051}, "sites": [["Cr", "3a", 0, 0, 0], ["Cr", "3a", 0, 0, 0.2227], ["Pd", "3a", 0, 0, 0.4436], ["C", "3a", 0, 0, 0.6114]], "relaxed_in": "r²SCAN", "starting_structure": "a calculated one from the Alexandria database"}, "ground_state": {"method": "r²SCAN", "program": "our DFT code", "energy_above_hull_meV_per_atom": 86, "magnetic_order": "ferrimagnetic"}, "notes_on_the_results": {"notes": ["By Löwdin's projections, Cr1's d orbitals hold 4.94 electrons, and dxy + dx²−y² − (dxz + dyz)/2 − dz² is +0.08, with z along the axis of Vzz; Cr2's d orbitals hold 4.93 electrons, and dxy + dx²−y² − (dxz + dyz)/2 − dz² is +0.06, with z along the axis of Vzz. These counts move charge from anions to cations, so they compare only between sites with like neighbours, and to about 0.03 electron. A positive imbalance makes Vzz more positive, but uneven p orbitals, which aren't counted, often outweigh it.", "At Pd and C, a coarser mesh of k-points may change the gradient by up to a quarter, or by 0.04 × 10²¹ V/m² where it is small.", "At Cr2 the asymmetry comes out as 0.00, with Vzz along c, and 53Cr's coupling and highest NQR line as 0.023 and 0.012 MHz. Only Vzz is given as a value, and it shows only that the gradient is near zero, since in a metal so small a one may be mostly the k-mesh's noise.", "At C the asymmetry comes out as 0.00. Only Vzz is given as a value, and it shows only that the gradient is near zero, since in a metal so small a one may be mostly the k-mesh's noise."]}, "run_times": {"this_property": ["Our DFT code, r²SCAN single point with electric field gradients, 2 runs (4 atoms, spin-polarised): 57 s (10,584 k-points) and 1.7 min (25,600 k-points) on 16 vCPUs (AMD EPYC).", "Our DFT code, r²SCAN single point (4 atoms, 5,324 k-points, spin-polarised): 40 s on 16 vCPUs (AMD EPYC).", "Together these used 54 vCPU-minutes."]}}